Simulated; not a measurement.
{"formula": "Na2MnSn2S6", "space_group": "C2/m", "property": "Mössbauer parameters", "of": {"nucleus": "119Sn"}, "method": {"name": "r²SCAN", "program": "dft", "known_error": "In our tests its isomer shifts missed 27 measured ones by 0.12 mm/s on average, and its splittings were typically a quarter off, and too large for tin(II)."}, "notes": ["The parameters are for atoms at rest. Velocities are for the γ ray of 23.87 keV. The splitting has the sign of eQVzz, for the excited level's tabulated quadrupole moment Q of −132 mb (Stone, IAEA, INDC(NDS)-0833, 2021).", "The hyperfine field rests on the calculated magnetic order, leaves out its orbital and dipolar parts, and isn't given as a value. At Sb in Pd₂MnSb it was 15% too large (Phys. Rev. C 13, OSTI 7362589).", "The isomer shift is against CaSnO₃ or SnO₂, from the density at the nucleus by a straight line that is fitted to the measured shifts of 27 sites. How well it ranks similar crystals hasn't been tested.", "Spin–orbit coupling is left out, which can move the gradients at and beside Sn. In our tests it moved some heavy elements' by next to nothing, and Bi's in Bi₂Se₃ by over half.", "The gradients are those of the magnetic state, whose order, uneven filling of the orbitals or slight distortion can give a site a gradient or an asymmetry that the structure's symmetry forbids.", "The remaining notes are on the crystal's structure and ground state.", "r²SCAN can choose the wrong magnetic order, or give one to a crystal that really has none."], "caution": "The crystal's structure or ground state is in some doubt; see the notes after the results.", "values": {"sites": {"Sn": {"isomer_shift_mm_per_s": 1.09, "quadrupole_splitting_mm_per_s": -0.26, "Vzz_1e21_V_per_m2": 3.15, "asymmetry": 0.09, "Vzz_axis": "towards a neighbouring S", "contact_hyperfine_field_T": null}}}, "structure": {"cell": {"a": 6.448, "b": 11.168, "c": 7.104, "beta": 107.74}, "sites": [["Na", "4g", 0, 0.1646, 0], ["Mn", "2c", 0, 0, 0.5], ["Sn", "4h", 0, 0.332, 0.5], ["S", "4i", 0.2668, 0, 0.2925], ["S", "8j", 0.2395, 0.171, 0.7141]], "relaxed_in": "r²SCAN", "starting_structure": "a calculated one from the Alexandria database"}, "ground_state": {"method": "r²SCAN", "program": "dft", "energy_above_hull_meV_per_atom": 0, "magnetic_order": "antiferromagnetic"}, "notes_on_the_results": {"notes": ["At Sn the calculation gives a contact hyperfine field of size 4.0 T.", "By Löwdin's projections, Sn's valence shell holds 1.16 s and 1.98 p electrons, of which the p orbital along the axis of Vzz holds 0.65 electrons, and the two across it 0.67 each on average. These counts move charge from anions to cations, so they compare only between sites with like neighbours, and to about 0.03 electron. In our tests an imbalance of under 0.2 electron followed the gradient poorly. In a few test crystals an s electron was worth about +3.6 mm/s of shift, and a p electron −0.4.", "The remaining notes are on the crystal's structure and ground state.", "Without a U, the gap in r²SCAN of a compound with moments on an open d shell can be several times too narrow."]}, "run_times": {"this_property": ["r²SCAN single point with electric field gradients (22 atoms, 90 k-points, spin-polarised): 48 s on 16 vCPUs (Intel Xeon).", "r²SCAN single point (22 atoms, 90 k-points, spin-polarised): 64 s on 16 vCPUs (Intel Xeon).", "Together these used 30 vCPU-minutes."]}}